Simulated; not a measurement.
{"formula": "SrCuScSe2S", "space_group": "Cmcm", "property": "Seebeck coefficient against doping and temperature", "of": {"carriers": "holes"}, "method": {"name": "Boltzmann equation at a constant relaxation time, on HSE06's bands with spin–orbit coupling, as our own script fitted them to its levels and r²SCAN's", "program": "The DFT code and BoltzTraP2 26.3.1", "known_error": "In our tests on 16 doped crystals with gaps under 1 eV in r²SCAN, it missed 66 measured coefficients by 20 μV/K in the median, and nine in ten by under 70. Our checks add no k-points between the lines that a note describes, so a value can occasionally be off by several times what they show, above all where many bands cross near an edge, as in a supercell."}, "notes": ["Each mass is that of one parabolic band with as many holes and the same conductivity or Seebeck coefficient.", "The values without an axis are for grains of all orientations side by side.", "While one sign of carrier conducts, the coefficient depends on how the relaxation time changes with energy, and not on its length. The second set of values has scattering in proportion to the density of states, which in doped crystals missed measurements by more, nearly always falling short, and sometimes had the wrong sign.", "Doping only moves the Fermi level in the static crystal's bands, which is crude at 10²¹ per cm³. Phonon drag and polarons are left out, and whether the crystal can be so doped or so heated isn't calculated.", "The remaining notes are on the crystal's structure and ground state.", "r²SCAN puts Cu's and Ag's filled d levels too high, so such a compound's gap is typically 0.6 to 1.1 eV too narrow, and can close."], "structure": {"cell": {"a": 3.935, "b": 13.292, "c": 9.914}, "sites": [["Sr", "4c", 0, 0.2606, 0.25], ["Cu", "4c", 0, 0.5253, 0.25], ["Sc", "4a", 0, 0, 0], ["Se", "8f", 0, 0.3635, 0.5564], ["S", "4c", 0, 0.9319, 0.25]], "relaxed_in": "r²SCAN", "starting_structure": "a calculated one from the Open Quantum Materials Database"}, "values": {"net_doping_per_cm3": [1e+18, 1e+19, 1e+20, 1e+21], "seebeck_coefficient_microvolt_per_K": {"300 K": [428, 238, 105, 43], "600 K": [555, 360, 189, 83], "900 K": [637, 440, 255, 118]}, "seebeck_coefficient_with_scattering_by_density_of_states_microvolt_per_K": {"300 K": [360, 170, 40, 4], "600 K": [463, 268, 100, 18], "900 K": [532, 336, 154, 38]}, "seebeck_coefficient_by_axis_microvolt_per_K": {"a": {"300 K": [419, 228, 91, 43], "600 K": [538, 343, 174, 85], "900 K": [623, 426, 244, 119]}, "b": {"300 K": [441, 252, 118, 48], "600 K": [574, 379, 204, 88], "900 K": [653, 456, 268, 120]}, "c": {"300 K": [445, 258, 128, 36], "600 K": [581, 385, 208, 74], "900 K": [652, 454, 265, 113]}}, "conductivity_over_relaxation_time_1e18_per_ohm_m_s": {"300 K": [0.05, 0.48, 3.8, 26], "600 K": [0.039, 0.39, 3.5, 26], "900 K": [0.033, 0.33, 3.1, 24]}, "conductivity_over_relaxation_time_by_axis_1e18_per_ohm_m_s": {"a": {"300 K": [0.094, 0.89, 6.4, 36], "600 K": [0.066, 0.65, 5.5, 36], "900 K": [0.052, 0.51, 4.7, 35]}, "b": {"300 K": [0.029, 0.29, 2.6, 22], "600 K": [0.026, 0.26, 2.5, 21], "900 K": [0.024, 0.24, 2.3, 20]}, "c": {"300 K": [0.026, 0.25, 2.5, 20], "600 K": [0.025, 0.25, 2.4, 19], "900 K": [0.023, 0.23, 2.2, 18]}}, "undoped_seebeck_coefficient_microvolt_per_K": {"900 K": -138}, "undoped_seebeck_coefficient_with_scattering_by_density_of_states_microvolt_per_K": {"900 K": -356}, "undoped_seebeck_coefficient_by_axis_microvolt_per_K": {"a": {"900 K": -195}, "b": {"900 K": -145}, "c": {"900 K": 27}}, "undoped_conductivity_over_relaxation_time_1e18_per_ohm_m_s": {"900 K": 0.00026}, "undoped_conductivity_over_relaxation_time_by_axis_1e18_per_ohm_m_s": {"a": {"900 K": 0.00043}, "b": {"900 K": 0.00019}, "c": {"900 K": 0.00015}}, "undoped_carriers_of_each_sign_per_cm3": {"900 K": 3300000000000000.0}, "fermi_level_below_the_valence_band_top_eV": {"300 K": [-0.06, 0.0, 0.1, 0.32], "600 K": [-0.2, -0.07, 0.07, 0.31], "900 K": [-0.36, -0.18, 0.01, 0.28]}, "conductivity_mass_in_electron_masses": {"300 K": [0.57, 0.59, 0.74, 1.1], "600 K": [0.72, 0.73, 0.81, 1.1], "900 K": [0.86, 0.86, 0.91, 1.2]}, "seebeck_mass_in_electron_masses": {"300 K": [0.6, 0.62, 0.82, 1.4], "600 K": [0.81, 0.82, 0.94, 1.5], "900 K": [1.0, 1.0, 1.1, 1.5]}, "highest_power_factor_over_relaxation_time_1e10_W_per_m_K2_s": {"300 K": 4.8, "600 K": 18, "900 K": 34}, "doping_at_that_power_factor_per_cm3": {"300 K": 1e+21, "600 K": 1e+21, "900 K": 1e+21}, "seebeck_coefficient_at_that_power_factor_microvolt_per_K": {"300 K": 43, "600 K": 83, "900 K": 118}, "with_a_coefficient_of_at_least_100_microvolt_per_K": {"highest_power_factor_over_relaxation_time_1e10_W_per_m_K2_s": {"300 K": 4.3, "600 K": 17}, "doping_at_that_power_factor_per_cm3": {"300 K": 1e+20, "600 K": 6e+20}, "seebeck_coefficient_at_that_power_factor_microvolt_per_K": {"300 K": 101, "600 K": 100}}, "gap_of_these_bands_eV": 1.57}, "ground_state": {"method": "r²SCAN", "program": "dft", "energy_above_hull_meV_per_atom": 0, "magnetic_order": "none"}, "notes_on_the_results": {"notes": ["The bands are r²SCAN's, corrected by a fit to HSE06's own levels at 39 k-points. Near the edges the fit misses a point that is left out of it by about 6 meV, on average.", "The bands have a gap of 1.57 eV, against a gap of 0.95 eV in r²SCAN with spin–orbit coupling.", "Within 0.3 eV of their top, the valence bands have maxima at Γ (one valley), at Γ (one valley, 0.11 eV lower) and at Γ (one valley, 0.28 eV lower).", "The sums count the calculated bands' states within 1.2 eV of the band edges, with BoltzTraP2's limit on the Fermi function's argument (fd._FD_XMAX) set to 60. For the second set, our script finds the mean squared velocity at each energy in bins of 0.005 meV, on up to eight randomly shifted k-meshes.", "BoltzTraP2 interpolated the bands from 553 k-points that symmetry leaves distinct, and misses further points near the edges by about 1 meV. The crystal's lattice planes lie up to 9.9 Å apart, so each k-point near a band edge was put on a line of 16 across the zone, at right angles to those planes. As a check, the sums were repeated with lines of half as many, and with a Fourier series that is smoother from one line to the next, each time with other random shifts. That changes the given tables of Seebeck coefficients and conductivities by 2% or less, with a coefficient's size taken as at least 86 μV/K and at most 500.", "The undoped values hang on the gap, and the coefficient above all on the assumption that electrons and holes have the same relaxation time. At 900 K they hold only for a perfect crystal, since a real one's defects can outnumber so few carriers. At 300 and 600 K so few carriers cross the gap that they aren't given.", "The highest power factor is sought among the dopings of 10¹⁷ to 10²¹ per cm³ that give the coefficient the carriers' own sign, and leave the Fermi level within 0.5 eV of the gap. At 300, 600 and 900 K it is still rising at one of those limits. At 300 and 600 K its coefficient is under 100 μV/K in size, so the carriers' own conduction of heat would leave a poor thermoelectric."]}, "run_times": {"this_property": ["r²SCAN+SOC single point with band energies, 5 runs (12 atoms, 96 k-points): from 22 s (bands at 9 k-points) to 71 s (bands at 86 k-points) on 16 vCPUs (Intel Xeon), summing to 3.6 min.", "Gaussian-process model of a hybrid's correction to the bands, 3 runs: 1 s each on 4 vCPUs (AMD EPYC), summing to 3 s.", "HSE06+SOC single point with band energies, 3 runs (12 atoms, 20 k-points, light settings): from 1.9 min (bands at 9 k-points) to 2.4 min (bands at 12 k-points) on 32 vCPUs (Intel Xeon), summing to 6.5 min.", "r²SCAN+SOC single point with band energies, 5 runs (12 atoms, 96 k-points): from 44 s (bands at 85 k-points) to 58 s (bands at 86 k-points) on 16 vCPUs (Intel Xeon), summing to 4.3 min.", "BoltzTraP2, band interpolation and Boltzmann transport, 3 runs (12 atoms, 8 bands): from 15 s to 21 s (both of those: 553 irreducible k-points) on 4 vCPUs (AMD EPYC), summing to 53 s.", "BoltzTraP2, band interpolation and search for valleys (12 atoms, 8 bands, 132 irreducible k-points): 4 s on 4 vCPUs (AMD EPYC).", "Together these used 5.7 vCPU-hours."]}}